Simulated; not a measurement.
{"what": "The passage of one Li atom through monolayer InSe with one Se vacancy in the upper face.", "series": ["Metals through monolayer InSe with one Se vacancy in the upper face (the metal changes)", "Li through openings in monolayer InSe (the opening changes)", "Li through sheets with one chalcogen vacancy in the upper face (the sheet changes)"], "method": "Plane-wave PAW DFT in our DFT code, with a smooth cutoff about 450 eV, Gaussian smearing of 0.01 eV, a dipole correction and a search for lower electronic states at each minimum and top. Structures, and every value that names no other method, are from r²SCAN+rVV10 on Γ alone, at its own lattice constant. The values of HSE06+rVV10, rev-vdW-DF2, RPBE are single points at those structures, and not their own minima or saddles. HSE06's rVV10 has our DFT code's own fitted damping. RPBE has no dispersion. Each value under energies includes the change that r²SCAN+rVV10 gave on a Γ-centred 3×3 k-mesh. The periodic cell is neutral, with one guest, and the sheet free-standing, with no substrate, metal film or field. Energies are static, with no zero-point or thermal terms, and with collinear spin and no spin–orbit coupling.", "search": "The learned potential PET-MAD-S 1.6 proposed the structures: it dropped the atom on up to ten spots of each face (or of one, where they're alike) and put it at 16 random places in the sheet, all within 2.9 Å of the defect's middle, and relaxed 4 ways through, of which 2 had their minima relaxed in DFT. The minima and tops given here were then relaxed in r²SCAN+rVV10, with every atom free and the cell fixed, the tops by a climbing elastic band. The atom was also dropped into the widest channel in r²SCAN+rVV10 itself. The path is the lowest over all those hops, which may be joined through copies by symmetry. Hops that looked far lower than the highest weren't climbed. No path was tried on which the atom stays behind in place of one of the sheet's, so a lower route may exist. The landings and the path were chosen on the coarser k-mesh. In choosing the deepest minimum, one more within 0.15 eV of the lowest was also compared on the finer one.", "lab_check": "The barriers are unchecked, as we found no measured one for a metal's passage through a known opening. Against related measurements, mostly on supported sheets or bulk crystals, r²SCAN+rVV10 missed two of our marks. Taking a top under the free atom's energy plus 0.3 eV as passable, it gave 4 of 5 reported outcomes (3 of them inferred with DFT's help), but not the only one that was blocked, Au at bilayer silica. For K on graphene it gave a binding 46% (0.46 eV) stronger, and a height just over 7% lower, than those on graphite, against marks of 25% and 7%. It met our marks on 6 bond lengths in graphene's holes (1.2% off on average; 4 are EXAFS fits of N-doped carbon powders) and on adatoms' sites and magnetism (5 of 6 right, but not Co's site).", "known_errors": "The search can miss a lower path or minimum. A second one, with other random starts and twice the effort, moved 5 of 58 random cases' barriers by over 0.1 eV: one down by 0.4 eV (53%), and four up by 8 to 14%. Another learned potential led DFT to a barrier over 0.1 eV lower in 2 of 27 (by 4 to 5%), and to such a deeper minimum in 1 of 28 (by 7% of its binding). Cells about twice as large moved 10 barriers by 0.05 eV on average (1.5% of their mean, but 45% of the smallest), and their binding energies by up to 7%, though the cases that depend most on the k-mesh weren't among them. In 4 cases VASP, on the same structures, differed by up to 0.02 eV in the barrier (at most 8%) and up to 0.13 eV in the binding energy (29% of that one).", "definitions": "A minimum counts if the guest has pulled none of the sheet's atoms from its place and lies within 3.7 Å of the defect's axis, or else only where no other was found. A landing is the lowest such one that an atom dropped from that side relaxed into, which can lie within the sheet, or at which the proposed paths stopped at over 3.2 Å from the middle on that side, if the way from there has the same top. A barrier is the path's top over that landing, so it leaves out the energy to get away again afterwards. The binding energy is the free atom's and the empty sheet's, less that of the deepest minimum that counts, which needn't lie on the path. A height is over the sheet's middle plane, as that lies about the atom. The solid metal is bcc Li. An atom is out of its place if it has lost over half of its bonds or, except at a landing, if the guest has taken its site. Such exchanges weren't searched for, and can lie much deeper.", "empty_sheet": {"cell": "In32Se31", "unstrained_lattice_constant_A": 4.007, "faces_are_alike": false, "widest_straight_channel_radius_to_the_nuclei_A": 2.16, "cell_moment_muB": {"r²SCAN+rVV10": 0.0, "HSE06+rVV10": 0.0, "rev-vdW-DF2": 0.0, "RPBE": 0.0}, "highest_filled_and_lowest_empty_level_from_the_upper_vacuum_eV": {"r²SCAN+rVV10": [-5.92, -4.2], "HSE06+rVV10": [-6.11, -4.07]}, "about": "This is the lowest form that was found from starts near the plain cut. One whose atoms have hopped to other sites could be lower.", "largest_move_as_the_opening_relaxed_A": 0.35}, "free_atom_moment_muB": {"r²SCAN+rVV10": 1.0, "HSE06+rVV10": 1.0, "rev-vdW-DF2": 1.0, "RPBE": 1.0}, "energies": {"barrier_from_above_eV": {"r²SCAN+rVV10": 1.18, "HSE06+rVV10": 1.15, "rev-vdW-DF2": 1.1, "RPBE": 1.12}, "barrier_from_below_eV": {"r²SCAN+rVV10": 1.22, "HSE06+rVV10": 1.17, "rev-vdW-DF2": 1.18, "RPBE": 1.2}, "binding_energy_eV": {"r²SCAN+rVV10": 2.45, "HSE06+rVV10": 2.37, "rev-vdW-DF2": 2.33, "RPBE": 2.08}, "top_over_the_free_atom_eV": {"r²SCAN+rVV10": -1.23, "HSE06+rVV10": -1.2, "rev-vdW-DF2": -1.15, "RPBE": -0.87}, "deepest_minimum_over_the_solid_metal_eV": {"r²SCAN+rVV10": -0.83}, "top_over_the_solid_metal_eV": {"r²SCAN+rVV10": 0.39}, "deepest_minimum_over_an_adatom_on_the_perfect_sheet_eV": {"r²SCAN+rVV10": -0.86, "HSE06+rVV10": -0.84, "rev-vdW-DF2": -0.54, "RPBE": -0.64}, "top_over_an_adatom_on_the_perfect_sheet_eV": {"r²SCAN+rVV10": 0.36, "HSE06+rVV10": 0.33, "rev-vdW-DF2": 0.64, "RPBE": 0.56}}, "agreement": {"barrier_from_above": "The 4 functionals span 0.08 eV (7% of r²SCAN+rVV10's value), and agree on the sign.", "binding_energy": "The 4 functionals span 0.37 eV (15% of r²SCAN+rVV10's value), and agree on the sign.", "top_over_the_free_atom": "The 4 functionals span 0.36 eV (29% of r²SCAN+rVV10's value), and agree on the sign."}, "rates": {"about": "log₁₀ of the passages a second of an atom at the upper landing, by Arrhenius's law with an assumed, and not calculated, attempt frequency of 10¹³ per second. It leaves out getting away on the far side, and the atom's leaving by easier ways.", "at_100_C": {"r²SCAN+rVV10": -2.9, "HSE06+rVV10": -2.5, "rev-vdW-DF2": -1.9, "RPBE": -2.1, "spread_in_decades": 1.1}, "at_400_C": {"r²SCAN+rVV10": 4.2, "HSE06+rVV10": 4.4, "rev-vdW-DF2": 4.8, "RPBE": 4.6, "spread_in_decades": 0.6}}, "landing_from_above": {"height_A": 3.77, "nearest_neighbours_A": {"Se": [2.53, 2.53, 2.6]}, "guest_hirshfeld_moment_muB": 0.0, "guest_bader_charge_e": 0.91, "largest_move_of_a_sheet_atom_A": 0.46, "cell_moment_muB": {"r²SCAN+rVV10": 1.0, "HSE06+rVV10": 1.0, "rev-vdW-DF2": 1.0, "RPBE": 1.0}, "highest_filled_and_lowest_empty_level_from_the_upper_vacuum_eV": {"r²SCAN+rVV10": [-4.53, -4.05], "HSE06+rVV10": [-4.66, -3.97]}}, "landing_from_below": {"height_A": -3.87, "nearest_neighbours_A": {"Se": [2.54, 2.57, 2.58]}, "guest_hirshfeld_moment_muB": 0.0, "guest_bader_charge_e": 0.91, "largest_move_of_a_sheet_atom_A": 0.37, "cell_moment_muB": {"r²SCAN+rVV10": 1.0, "HSE06+rVV10": 1.0, "rev-vdW-DF2": 1.0, "RPBE": 1.0}, "highest_filled_and_lowest_empty_level_from_the_upper_vacuum_eV": {"r²SCAN+rVV10": [-4.96, -4.49], "HSE06+rVV10": [-5.07, -4.4]}}, "top_of_the_path": {"height_A": 1.47, "nearest_neighbours_A": {"Se": [2.5, 2.5], "In": [2.61, 2.61, 2.67]}, "guest_hirshfeld_moment_muB": 0.01, "guest_bader_charge_e": 0.87, "largest_move_of_a_sheet_atom_A": 0.57, "cell_moment_muB": {"r²SCAN+rVV10": 1.0, "HSE06+rVV10": 1.0, "rev-vdW-DF2": 1.0, "RPBE": 1.0}, "highest_filled_and_lowest_empty_level_from_the_upper_vacuum_eV": {"r²SCAN+rVV10": [-5.03, -4.56], "HSE06+rVV10": [-5.14, -4.48]}, "energy_of_bending_the_sheet_alone_eV": 0.84}, "path": {"about": "From above to below, in r²SCAN+rVV10, without the finer mesh. Energies count from the landing from above, and the images' include the smearing's entropy.", "steps": [{"minimum_eV": 0.0, "height_A": 3.77, "nearest_neighbours_A": {"Se": [2.53, 2.53, 2.6]}}, {"hop": "climbed", "top_eV": 0.21, "images_height_A": [3.77, 4.03, 4.2, 4.21, 4.15, 3.93, 3.99, 4.17, 4.19], "images_eV": [0.0, 0.13, 0.21, 0.15, 0.16, 0.03, 0.06, 0.12, 0.06], "images_cell_moment_muB": [1.0, 1.0, 1.0, 1.0, 1.0, 1.0, 1.0, 1.0, 1.0], "its_dips_relaxed": [{"minimum_eV": -0.02, "height_A": 3.81, "nearest_neighbours_A": {"Se": [2.54, 2.6, 2.62]}}]}, {"minimum_eV": 0.06, "height_A": 4.19, "nearest_neighbours_A": {"Se": [2.59, 2.63, 2.65], "In": [2.88]}}, {"hop": "climbed", "top_eV": 1.18, "images_height_A": [4.19, 4.03, 3.45, 1.47, 0.37, -0.04, -1.09, -2.52, -3.87], "images_eV": [0.06, 0.23, 0.35, 1.18, 1.05, 0.8, 1.03, 0.67, -0.05], "images_cell_moment_muB": [1.0, 1.0, 1.0, 1.0, 1.0, 1.0, 1.0, 1.0, 1.0], "its_dips_relaxed": [{"minimum_eV": 0.44, "height_A": 0.04, "nearest_neighbours_A": {"Se": [2.44, 2.52], "In": [2.75]}}]}, {"minimum_eV": -0.05, "height_A": -3.87, "nearest_neighbours_A": {"Se": [2.54, 2.57, 2.58]}}], "crosses_this_far_from_the_axis_A": 2.8, "higher_paths_tops_eV": [1.4]}, "structures": {"about": "Cartesian positions in Å, from r²SCAN+rVV10, of the guest and of 24 of the sheet's atoms about its way.", "cell": [[16.03, 0.0, 0.0], [-8.015, 13.882, 0.0], [0.0, 0.0, 19.0]], "empty": ["In -1.70 0.98 1.35", "In -1.94 1.12 -1.46", "Se 0.00 0.00 -2.88", "Se -1.94 3.34 2.62", "Se -2.00 3.47 -2.66", "In 0.00 -1.97 1.35", "In 0.00 -2.24 -1.46", "Se 1.92 -3.35 2.62", "Se 2.01 -3.47 -2.66", "In 1.70 0.98 1.35", "In 1.94 1.12 -1.46", "Se 3.86 0.01 2.62", "Se 4.01 0.00 -2.66", "In 0.00 4.62 1.38", "In 0.00 4.64 -1.40", "Se 1.94 3.34 2.62", "Se 2.00 3.47 -2.66", "In 4.00 -2.31 1.38", "Se -3.86 0.01 2.62", "Se -4.01 0.00 -2.66", "In -4.00 -2.31 1.38", "In -4.02 -2.32 -1.40", "Se -1.92 -3.35 2.62", "Se -2.01 -3.47 -2.66"], "landing_from_above": ["Li -3.90 2.25 3.75", "In -1.31 0.75 1.39", "In -1.87 1.09 -1.34", "Se 0.06 -0.03 -2.80", "Se -1.94 3.31 2.56", "Se -1.96 3.43 -2.64", "In -0.22 -2.09 1.38", "In 0.01 -2.31 -1.44", "Se 1.84 -3.33 2.60", "Se 2.02 -3.50 -2.72", "In 1.70 1.23 1.38", "In 2.02 1.15 -1.45", "Se 3.81 0.07 2.60", "Se 4.05 0.00 -2.73", "In 0.05 4.69 1.43", "In 0.01 4.62 -1.37", "Se 2.01 3.52 2.73", "Se 2.01 3.51 -2.69", "In 3.89 -2.25 1.35", "Se -3.84 0.02 2.56", "Se -3.95 -0.01 -2.63", "In -4.03 -2.39 1.43", "In -4.00 -2.32 -1.37", "Se -2.04 -3.50 2.73", "Se -2.03 -3.49 -2.68"], "landing_from_below": ["Li -0.01 2.30 -3.80", "In -1.42 0.81 1.52", "In -1.92 1.04 -1.24", "Se 0.07 0.00 -2.75", "Se -1.93 3.31 2.65", "Se -1.95 3.42 -2.54", "In -0.23 -2.04 1.40", "In 0.00 -2.39 -1.43", "Se 1.84 -3.34 2.56", "Se 2.02 -3.49 -2.76", "In 1.64 1.21 1.49", "In 2.07 1.12 -1.32", "Se 3.83 0.06 2.60", "Se 4.03 0.01 -2.73", "In 0.00 4.66 1.52", "In 0.03 4.68 -1.27", "Se 2.03 3.54 2.75", "Se 1.97 3.49 -2.65", "In 3.90 -2.25 1.33", "Se -3.83 0.00 2.64", "Se -3.94 0.00 -2.62", "In -4.03 -2.32 1.41", "In -4.00 -2.34 -1.38", "Se -2.05 -3.52 2.68", "Se -2.04 -3.48 -2.75"], "top_of_the_path": ["Li 0.00 2.12 1.41", "In -2.14 0.62 1.37", "In -2.05 1.14 -1.45", "Se 0.00 0.07 -2.74", "Se -1.95 3.26 2.49", "Se -2.02 3.50 -2.67", "In -0.01 -1.67 1.46", "In 0.00 -2.19 -1.31", "Se 1.92 -3.31 2.64", "Se 1.99 -3.42 -2.60", "In 2.14 0.63 1.35", "In 2.06 1.14 -1.46", "Se 4.18 -0.07 2.77", "Se 4.06 -0.04 -2.75", "In 0.00 4.78 1.36", "In 0.00 4.66 -1.44", "Se 1.95 3.26 2.48", "Se 2.02 3.50 -2.68", "In 4.05 -2.37 1.43", "Se -4.19 -0.07 2.77", "Se -4.05 -0.03 -2.73", "In -4.05 -2.37 1.43", "In -4.02 -2.30 -1.37", "Se -1.92 -3.32 2.64", "Se -1.99 -3.42 -2.60"]}, "run_times": ["relaxation with r²SCAN+rVV10 in our DFT code (4 atoms): 9 s on 8 vCPUs (AMD EPYC).", "starting structures, relaxed by the learned potential PET-MAD-S 1.6 (63 atoms): 28 s on 4 vCPUs (AMD EPYC).", "r²SCAN+rVV10 relaxations in our DFT code, with searches for lower electronic states, 26 runs (63 to 64 atoms): 47 to 382 s each on 16 vCPUs (AMD EPYC, Intel Xeon).", "a search for resting places and paths, by the learned potential PET-MAD-S 1.6 (64 atoms): 252 s on 8 vCPUs (Intel Xeon).", "r²SCAN+rVV10 climbing elastic band in our DFT code, with a search for lower electronic states at its top, 4 runs (64 atoms): 613 to 1,016 s each on 16 vCPUs (AMD EPYC).", "single points in our DFT code, with searches for lower electronic states, by r²SCAN+rVV10, rev-vdW-DF2, RPBE, 6 runs (1 to 64 atoms): 48 to 777 s each on 16 vCPUs (AMD EPYC, AMD EPYC 9755).", "HSE06+rVV10 single point in our DFT code, started from r²SCAN+rVV10's, with searches for lower electronic states, 5 runs (1 to 64 atoms): 12 to 31 s each on one H200.", "single points in our DFT code, with searches for lower electronic states, by r²SCAN+rVV10 (63 atoms): 64 s on 16 vCPUs (AMD EPYC).", "r²SCAN+rVV10 relaxation of the solid metal in our DFT code (1 atoms): 15 s on 8 vCPUs (AMD EPYC)."]}